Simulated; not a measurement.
{"formula": "Y2Ni", "space_group": "C2/m", "property": "relaxed structure and formation energy", "method": {"name": "r²SCAN", "program": "dft", "known_error": "On alloys and other crystals with few anions or none in our tests, it missed measured formation enthalpies by 0.05 eV per atom and volumes by 1.5% on average. Its competing phases and elements may have used one too. Put on one zero, their energies agreed within 0.13 meV per atom in nine of ten, but about one magnetic run in fifty ended in another state."}, "notes": ["A learned potential took the relaxation's first steps, and DFT finished it. No distortion of lower symmetry was looked for, except any that an order of spins or orbitals brings, so the crystal may be unstable against one.", "The hull is built from a list of measured and predicted phases of these elements, in the same method. Most of those were relaxed by a learned potential and then loosely by DFT, which in a few left the potential's cell as it was.", "In our tests the cohesive energies of 22 transition metals missed by 0.4 eV per atom on average, and a compound carries its elements' errors in proportion.", "The states at the Fermi level are averaged over about 0.1 eV.", "A label such as Y1 counts that element's sites, in the structure's order."], "caution": "Some of these results are doubtful; see the notes after them.", "structure": {"cell": {"a": 12.469, "b": 3.65, "c": 7.994, "beta": 125.99}, "sites": [["Y", "4i", 0.0872, 0, 0.3921], ["Y", "4i", 0.3331, 0, 0.926], ["Ni", "4i", 0.3782, 0, 0.3152]], "relaxed_in": "r²SCAN", "before_relaxation": {"source": "a calculated one from the Alexandria database", "space_group": "C2/m", "cell": {"a": 12.365, "b": 3.663, "c": 8.024, "beta": 125.74}, "sites": [["Y", "4i", 0.087, 0, 0.3887], ["Y", "4i", 0.3333, 0, 0.9252], ["Ni", "4i", 0.3764, 0, 0.3158]]}}, "values": {"formation_energy_eV_per_atom": -0.256, "energy_above_hull_meV_per_atom": 6, "cohesive_energy_eV_per_atom": 4.55, "band_gap_eV": 0.0, "states_at_fermi_level_per_eV_per_atom": 0.85, "unenhanced_sommerfeld_coefficient_mJ_per_K2_per_mol_of_atoms": 2.01, "density_g_per_cm3": 5.34, "volume_Å3_per_atom": 24.53, "magnetic_order": "ferromagnetic", "kind_of_order_is_decided_in_this_method": false, "net_moment_μB_per_formula_unit": 0.54, "dimensions_of_bonding": 3, "is_polar": false, "nearest_neighbours_Å": {"Ni–Ni": 2.72, "Y–Ni": 2.79}, "neighbours": {"Y1": "4 Ni (2 at 2.79 and 2 at 2.94 Å) and 10 Y at 3.48 to 3.82 Å", "Y2": "3 Ni (1 at 2.82 and 2 at 2.83 Å) and 10 Y at 3.45 to 3.71 Å", "Ni": "1 Ni at 2.72 Å and 7 Y at 2.79 to 2.94 Å"}, "lowest_mixture_of_other_formulas": [{"formula": "Y3Ni", "space_group": "Pnma", "share_of_atoms": 0.667, "formation_energy_eV_per_atom": -0.206, "structure_is_from": "the Materials Project"}, {"formula": "YNi", "space_group": "Pnma", "share_of_atoms": 0.333, "formation_energy_eV_per_atom": -0.374, "structure_is_from": "the Materials Project"}], "energy_above_that_mixture_meV_per_atom": 6}, "notes_on_the_results": {"notes": ["The formation energy is relative to hcp Y (ferromagnetic in r²SCAN, unlike the real metal; the moments lower it by about 40 meV per atom) and ferromagnetic fcc Ni.", "Only estimates put some other structures of this formula higher, so one may still be lower. They rest partly on a stored DFT result in the DFT code's r²SCAN, and partly on a structure that a learned potential relaxed, and DFT didn't. The nearest are in space groups Pnma and Fd-3m, and are estimated to lie about 20 and 80 meV per atom higher.", "The relaxed crystal is itself among the listed phases, one from Alexandria.", "The magnetic order is undecided, since a rougher run with opposed spins, which are slight within the atomic spheres, ended near or below parallel spins and wasn't followed up. DFT often gives a metal weak moments that the real one lacks, so this one's may not be real."]}, "run_times": {"relaxation_and_ground_state": ["The learned potential PET-OMat, first guess at the structure, which DFT may not use (6 atoms): 7 s on 4 vCPUs (Intel Xeon).", "r²SCAN single point, 3 runs (6 atoms): from 14 s (375 k-points, light settings) to 24 s (648 k-points) on 4 vCPUs (AMD EPYC), summing to 53 s.", "r²SCAN single point, 8 runs (6 atoms, spin-polarised): from 9 s (375 k-points, light settings) to 32 s (640 k-points) on 16 vCPUs (AMD EPYC), summing to 2.2 min.", "r²SCAN relaxation, 2 runs (6 atoms, 240 k-points): 9 s (6 steps) and 20 s (spin-polarised, 5 steps) on 16 vCPUs.", "r²SCAN single point with band energies (6 atoms, 640 k-points, bands at 404 k-points, spin-polarised): 34 s on 16 vCPUs (AMD EPYC).", "Together these used 57 vCPU-minutes."]}}